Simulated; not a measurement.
{"formula": "SnF2", "space_group": "P4_12_12", "property": "shifts of the vibrations at Γ with pressure", "method": {"name": "harmonic modes at Γ, from force constants by perturbation theory in r²SCAN, in cells with 2% less and more volume, with the shape and atoms relaxed", "program": "The DFT code, with our own scripts for the modes and their slopes", "known_error": "In our tests on 14 insulators without moments, half of 62 measured slopes, all under 10 cm⁻¹ per GPa, were met within 0.4, and nine in ten within 1.1."}, "notes": ["A Grüneisen parameter is −d ln ν/d ln V, and a slope is that times the frequency over the bulk modulus, both at zero pressure and 0 K.", "Under 50 cm⁻¹ neither a Grüneisen parameter nor a slope counts as a value, since a small error in the forces can change them much.", "In our tests, two codes' Grüneisen parameters differed by up to 0.15 for lines above 170 cm⁻¹, and mostly by up to 0.4 for those from 90 to 150, and none under 90 was compared. For a line near 90 cm⁻¹ that pressure softens fast, they were −5.9 and −4.4.", "Polar modes are taken at their transverse frequencies.", "Wavevectors q are in the reciprocal axes of the conventional cell.", "The values leave out spin–orbit coupling.", "The remaining notes are on the crystal's structure and ground state.", "A real form can lie above another if it is made at high pressure or temperature. DFT can also misrank two forms, as r²SCAN puts rutile above anatase, and hcp Co above bcc.", "The gap of a halide in r²SCAN is typically 25 to 35% too narrow, by our tests."], "caution": "Some of these results are doubtful; see the notes after them.", "values": {"highest_mode_slope_cm-1_per_GPa": -4.5, "highest_mode_gruneisen_parameter": -0.15, "least_gruneisen_parameter_of_modes_from_50_cm-1": -1.1, "modes": [{"frequency_cm-1": 34, "symmetry": "B1", "allowed_in": "Raman", "gruneisen_parameter": null, "slope_cm-1_per_GPa": null, "kinetic_energy_and_motion": "Sn 55%, F 45%"}, {"frequency_cm-1": 42, "symmetry": "E", "allowed_in": "Raman and infrared", "gruneisen_parameter": null, "slope_cm-1_per_GPa": null, "kinetic_energy_and_motion": "F 90%"}, {"frequency_cm-1": 42, "symmetry": "A2", "allowed_in": "infrared", "gruneisen_parameter": null, "slope_cm-1_per_GPa": null, "kinetic_energy_and_motion": "Sn 62%, F 38%"}, {"frequency_cm-1": 72, "symmetry": "A1", "allowed_in": "Raman", "gruneisen_parameter": 1.5, "slope_cm-1_per_GPa": 7.3, "kinetic_energy_and_motion": "F 57%, Sn 43%"}, {"frequency_cm-1": 85, "symmetry": "B1", "allowed_in": "Raman", "gruneisen_parameter": -1.1, "slope_cm-1_per_GPa": -6.2, "kinetic_energy_and_motion": "Sn 53%, F 47%"}, {"frequency_cm-1": 93, "symmetry": "B2", "allowed_in": "Raman", "gruneisen_parameter": 0.2, "slope_cm-1_per_GPa": 1.0, "kinetic_energy_and_motion": "Sn 84%, F 16%"}, {"frequency_cm-1": 95, "symmetry": "B1", "allowed_in": "Raman", "gruneisen_parameter": -0.2, "slope_cm-1_per_GPa": -1.3, "kinetic_energy_and_motion": "F 63%, Sn 37%"}, {"frequency_cm-1": 96, "symmetry": "E", "allowed_in": "Raman and infrared", "gruneisen_parameter": 1.4, "slope_cm-1_per_GPa": 9.4, "kinetic_energy_and_motion": "Sn 78%, F 22%"}, {"frequency_cm-1": 125, "symmetry": "E", "allowed_in": "Raman and infrared", "gruneisen_parameter": 0.2, "slope_cm-1_per_GPa": 1.8, "kinetic_energy_and_motion": "Sn 61%, F 39%"}, {"frequency_cm-1": 125, "symmetry": "B1", "allowed_in": "Raman", "gruneisen_parameter": 0.3, "slope_cm-1_per_GPa": 2.8, "kinetic_energy_and_motion": "F 58%, Sn 42%; stretches Sn–F"}, {"frequency_cm-1": 143, "symmetry": "A2", "allowed_in": "infrared", "gruneisen_parameter": 0.6, "slope_cm-1_per_GPa": 6.2, "kinetic_energy_and_motion": "F 60%, Sn 40%"}, {"frequency_cm-1": 157, "symmetry": "A1", "allowed_in": "Raman", "gruneisen_parameter": 0.4, "slope_cm-1_per_GPa": 4.2, "kinetic_energy_and_motion": "F 61%, Sn 39%"}, {"frequency_cm-1": 168, "symmetry": "E", "allowed_in": "Raman and infrared", "gruneisen_parameter": 0.2, "slope_cm-1_per_GPa": 2.3, "kinetic_energy_and_motion": "F 97%"}, {"frequency_cm-1": 181, "symmetry": "E", "allowed_in": "Raman and infrared", "gruneisen_parameter": 0.22, "slope_cm-1_per_GPa": 2.7, "kinetic_energy_and_motion": "F 67%, Sn 33%"}, {"frequency_cm-1": 192, "symmetry": "A2", "allowed_in": "infrared", "gruneisen_parameter": 0.05, "slope_cm-1_per_GPa": 0.6, "kinetic_energy_and_motion": "F 89%; stretches Sn–F"}, {"frequency_cm-1": 193, "symmetry": "B2", "allowed_in": "Raman", "gruneisen_parameter": 0.1, "slope_cm-1_per_GPa": 1.4, "kinetic_energy_and_motion": "F 100%"}, {"frequency_cm-1": 214, "symmetry": "E", "allowed_in": "Raman and infrared", "gruneisen_parameter": -0.01, "slope_cm-1_per_GPa": -0.2, "kinetic_energy_and_motion": "F 84%, Sn 16%"}, {"frequency_cm-1": 214, "symmetry": "B2", "allowed_in": "Raman", "gruneisen_parameter": 0.43, "slope_cm-1_per_GPa": 6.2, "kinetic_energy_and_motion": "F 94%"}, {"frequency_cm-1": 218, "symmetry": "A1", "allowed_in": "Raman", "gruneisen_parameter": 0.26, "slope_cm-1_per_GPa": 3.8, "kinetic_energy_and_motion": "F 93%"}, {"frequency_cm-1": 342, "symmetry": "B1", "allowed_in": "Raman", "gruneisen_parameter": -0.35, "slope_cm-1_per_GPa": -8.1, "kinetic_energy_and_motion": "F 87%; stretches Sn–F"}, {"frequency_cm-1": 350, "symmetry": "A2", "allowed_in": "infrared", "gruneisen_parameter": -0.27, "slope_cm-1_per_GPa": -6.5, "kinetic_energy_and_motion": "F 89%; stretches Sn–F"}, {"frequency_cm-1": 370, "symmetry": "E", "allowed_in": "Raman and infrared", "gruneisen_parameter": -0.1, "slope_cm-1_per_GPa": -2.5, "kinetic_energy_and_motion": "F 88%; stretches Sn–F"}, {"frequency_cm-1": 372, "symmetry": "A1", "allowed_in": "Raman", "gruneisen_parameter": -0.25, "slope_cm-1_per_GPa": -6.2, "kinetic_energy_and_motion": "F 89%; stretches Sn–F"}, {"frequency_cm-1": 447, "symmetry": "B2", "allowed_in": "Raman", "gruneisen_parameter": -0.39, "slope_cm-1_per_GPa": -11.9, "kinetic_energy_and_motion": "F 90%; stretches Sn–F"}, {"frequency_cm-1": 451, "symmetry": "E", "allowed_in": "Raman and infrared", "gruneisen_parameter": -0.15, "slope_cm-1_per_GPa": -4.5, "kinetic_energy_and_motion": "F 89%; stretches Sn–F"}], "bulk_modulus_GPa": 15, "percent_change_of_axes_for_1_percent_of_volume": {"a": 0.25, "c": 0.5}}, "measured": ["Measured on SnF2 (monoclinic, C2/c): bulk modulus 17.19 GPa (single crystal, 293 K, adiabatic, Hill average of single-crystal constants, ultrasonic pulse)."], "structure": {"cell": {"a": 5.056, "c": 8.594}, "sites": [["Sn", "4a", 0.0024, 0.0024, 0], ["F", "8b", 0.1349, 0.2789, 0.6569]], "relaxed_in": "r²SCAN", "starting_structure": "a calculated one from the Materials Project"}, "ground_state": {"method": "r²SCAN", "program": "dft", "energy_above_hull_meV_per_atom": 8, "magnetic_order": "none"}, "notes_on_the_results": {"notes": ["Its harmonic spectrum, by frozen waves, leaves it unsettled whether any mode is imaginary. The lowest came out at 12i cm⁻¹ at q = (0, 0, 1/3).", "The remaining notes are on the crystal's structure and ground state.", "The crystal lies 8 meV per atom above another structure of this formula, one from our own calculations in space group Pbcn."]}, "run_times": {"this_property": ["r²SCAN relaxation in a fixed cell, 7 runs (12 atoms, 192 k-points): from 6 s (1 step) to 17 s (4 steps) on 16 vCPUs (AMD EPYC), summing to 81 s.", "r²SCAN DFPT Γ-point phonons with their ground state, 3 runs (12 atoms, 75 k-points): 44 to 49 s each on 16 vCPUs (Intel Xeon), summing to 2.4 min.", "Together these used 59 vCPU-minutes."]}}